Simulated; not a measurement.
{"formula": "Cs2Eu(CO3)2", "space_group": "R-3m", "property": "refractive index and optical absorption", "method": {"name": "r²SCAN by independent particles, moved to HSE06's gap, without excitons, local fields, phonons or spin–orbit coupling", "program": "dft", "known_error": "We have no test on magnets, and in our tests on 54 other crystals with direct gaps over 1.2 eV, it missed the refractive index measured below the gap by 3% on average."}, "notes": ["The onsets share the error of HSE06's gap. In our tests on three rock-salt chalcogenides of divalent europium, HSE06's gap was 1 to 1.5 eV narrower than the measured one, and we have no test on its other compounds.", "Coordinates of k are in the reciprocal axes of the conventional cell.", "The remaining notes are on the crystal's structure and ground state.", "r²SCAN can make the volume of a compound of divalent Eu 5% too small.", "r²SCAN puts europium's filled 4f states too high, so the real gap may be much wider than r²SCAN's.", "r²SCAN can choose the wrong magnetic order, or give one to a crystal that really has none."], "caution": "Some of these results are doubtful; see the notes after them.", "structure": {"cell": {"a": 5.777, "c": 19.791}, "sites": [["Cs", "6c", 0, 0, 0.2134], ["Eu", "3a", 0, 0, 0], ["C", "6c", 0, 0, 0.4044], ["O", "18h", 0.1291, 0.8709, 0.5954]], "relaxed_in": "r²SCAN", "starting_structure": "a calculated one from the Open Quantum Materials Database"}, "values": {"refractive_index_at_long_wavelengths": 1.66, "electronic_permittivity": 2.76, "refractive_index_at_589_nm": 1.69, "refractive_index_at_589_nm_by_polarisation": {"across c": 1.74, "along c": 1.61}, "birefringence_at_long_wavelengths": 0.125, "birefringence_at_589_nm": 0.131, "abbe_number": 24, "onset_of_direct_absorption_at_1_per_μm_eV": 3.14, "onset_above_band_gap_eV": 0.2, "onset_of_direct_absorption_at_10_per_μm_eV": 4.24, "direct_absorption_at_589_nm_per_μm": 0, "efficiency_of_an_ideal_solar_cell_0.5_μm_thick_by_direct_absorption_percent": 3.0}, "ground_state": {"method": "r²SCAN", "program": "dft", "energy_above_hull_meV_per_atom": 12, "magnetic_order": "ferromagnetic", "kind_of_order_is_decided_in_this_method": false}, "notes_on_the_results": {"notes": ["Every transition is moved up by 2.15 eV, which makes the least direct gap 3.00 eV, as in HSE06. The band gap in HSE06 is 2.94 eV, and without phonons nothing is absorbed between the two.", "The transition across r²SCAN's least direct gap, at the zone-boundary point k = (0, 0, 1.5), is forbidden or nearly so: its Kane energy 2|p|²/m is under 0.01 eV. No transition at that point up to 3.0 eV higher has a mean Kane energy of 1 eV.", "The polarisations' onsets lie close together: their spread, from where one reaches 1 per μm to where all do, is 0.01 eV.", "Up to 10 eV, the mean ε₂, smoothed by 0.1 eV, has peaks of 0.87 at 4.3 eV and 3.8 at 9.6 eV.", "Sunlight (AM1.5G) offers 2.2 mA/cm² above the band gap of 2.94 eV, of which a film 500 nm thick on a mirror, with no reflection at its front, absorbs 1.2 by direct transitions. With only the radiative loss of a perfect absorber with that gap, a film's efficiency would be 3.0%. That is as uncertain as the absorption near the edge.", "The shift exceeds the gap that it corrects, so the strength of the absorption near the edge is uncertain. Where that absorption is strong, the index is uncertain too, even at long wavelengths. In a magnet one shift for all transitions is crude, and those within an ion's own shell, which colour many such crystals, are missing. Local fields, which are strong in a molecule or a molecular ion, would lower the index most along its bonds, and can halve the birefringence, though they hardly changed a carbonate's. r²SCAN misplaces the f levels of Eu, so the transitions from or to them are unreliable.", "The remaining notes are on the crystal's structure and ground state.", "The magnetic order is undecided, since the lowest states are too close to rank with confidence.", "The gap depends on the order: in r²SCAN and on the same k-points, another state, with opposed spins and no net moment, has a gap that is 0.11 eV wider."]}, "run_times": {"this_property": ["HSE06 single point with band energies (11 atoms, 50 k-points, bands at 4 k-points, spin-polarised): 31 s on 16 vCPUs (Intel Xeon).", "r²SCAN single point with independent-particle optics (11 atoms, 242 k-points, 121-point k-mesh for the optics, 94 bands, k·p interpolation between the k-points, spin-polarised): 72 s on 4 vCPUs (Intel Xeon).", "r²SCAN single point with independent-particle optics (11 atoms, 242 k-points, 1 k-point for the optics, 28 empty bands, spin-polarised): 59 s on 4 vCPUs (Intel Xeon).", "Together these used 17 vCPU-minutes."]}}